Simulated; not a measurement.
{"formula": "Sr3Pt5In6", "space_group": "Pmmn", "property": "plasma frequency and Fermi velocity", "method": {"name": "r²SCAN", "program": "The DFT code and BoltzTraP2 26.3.1", "known_error": "In our tests on 28 metals, its plasma frequencies missed the measured ones by 13% in the median and were mostly too high, most of all in the magnets Fe and FeSn, at 1.7 and 2.6 times the measured."}, "notes": ["BoltzTraP2 interpolated the bands from 7560 irreducible k-points. The sums over the Fermi surface are at 300 K, without spin–orbit coupling. The plasma frequency is Drude's, unscreened. All electrons are taken to have one mean free path λ, which isn't calculated. Correlations that make electrons heavier are left out."], "structure": {"origin_choice": 2, "cell": {"a": 4.536, "b": 13.822, "c": 10.048}, "sites": [["Sr", "2a", 0.25, 0.25, 0.2279], ["Sr", "4e", 0.25, 0.5519, 0.2516], ["Pt", "2a", 0.25, 0.25, 0.7065], ["Pt", "4e", 0.25, 0.1358, 0.9526], ["Pt", "4e", 0.25, 0.5916, 0.6354], ["In", "2b", 0.25, 0.75, 0.0935], ["In", "2b", 0.25, 0.75, 0.4641], ["In", "4e", 0.25, 0.0961, 0.5168], ["In", "4e", 0.25, 0.5682, 0.9128]], "relaxed_in": "r²SCAN", "starting_structure": "a calculated one from the Alexandria database"}, "values": {"plasma_frequency_eV": 3.7, "rms_fermi_velocity_1e5_m_per_s": 4.84, "resistivity_times_mean_free_path_1e-16_ohm_m2": 18.7, "lowest_plasma_frequency_eV": 2.31, "highest_plasma_frequency_eV": 4.91, "resistivity_times_mean_free_path_along_best_axis_1e-16_ohm_m2": 11.0, "resistivity_times_mean_free_path_along_worst_axis_1e-16_ohm_m2": 46.9}, "ground_state": {"method": "r²SCAN", "program": "dft", "energy_above_hull_meV_per_atom": 28, "magnetic_order": "none"}, "notes_on_the_results": {"notes": ["The plasma frequency is 4.91 eV along a, 3.42 along b and 2.31 along c, with a root mean square of 3.70. On their own k-mesh, these sums have 0.50 states per eV and atom at the Fermi level.", "The resistivity times λ is 11.0 × 10⁻¹⁶ Ω m² along a, 20.6 along b and 46.9 along c, with a harmonic mean of 18.7."]}, "run_times": {"this_property": ["r²SCAN single point with band energies, 30 runs (28 atoms, 72 k-points): from 50 s (bands at 30 k-points) to 7.9 min (bands at 581 k-points) on 16 vCPUs, summing to 1.8 h.", "BoltzTraP2, band interpolation and Boltzmann transport, 6 runs (28 atoms): from 2 s (16 bands, 30 irreducible k-points) to 69 s (16 bands, 2,870 irreducible k-points) on 4 vCPUs (AMD EPYC), summing to 94 s.", "BoltzTraP2, band interpolation and Boltzmann transport (28 atoms, 17 bands, 7,560 irreducible k-points): 4.9 min on 32 vCPUs (AMD EPYC).", "Together these used 32 vCPU-hours."]}}